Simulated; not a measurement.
{"formula": "SiSe2", "space_group": "Ibam", "property": "point defect", "of": {"defect": "B on Si's site"}, "method": {"name": "HSE06 supercell at one k-point, with the atoms relaxed from where r²SCAN+rVV10 left them after a search in PBEsol, and corrected for its size, with r²SCAN+rVV10's changes of energy in a larger supercell of 96 atoms", "program": "VASP 6.6.1, with our DFT code for the band gap and the permittivities, and pydefect 0.10.1 for the correction", "known_error": "Only two deep acceptors' levels were checked, which were 0.06 and 0.13 eV deeper than measured; those tests had no larger supercell and no relaxation in the hybrid."}, "notes": ["Charges from +1 to −1 were calculated, in a supercell of 48 atoms whose images lie 11.7 Å apart. There, at one mean-value k-point, away from Γ, VASP relaxed nine defect structures with PBEsol, and then, with r²SCAN+rVV10, the best at each charge that the defect held. A relaxation stops, often at its first step in the second functional, once it is predicted to gain under 4 meV more in the first or 8 meV in the second, and that gain is counted. One that runs out of steps may have up to 50 meV left. The size correction (after Kumagai and Oba) uses a static permittivity of 4.3 to 9.2 by axis.", "Only the nearest neighbours are listed, so longer bonds may be left out.", "The remaining notes are on the crystal's structure and ground state.", "A real form can lie above another if it is made at high pressure or temperature. DFT can also misrank two forms, as r²SCAN puts rutile above anatase, and hcp Co above bcc.", "The gap in r²SCAN+rVV10 is typically 20 to 30% too narrow, by our tests."], "caution": "Some of these results are doubtful; see the notes after them.", "values": {"host_band_gap_eV": 2.7, "stable_charges": [0, -1], "transition_levels": [{"charges": "0/-1", "above_valence_band_eV": 0.8, "below_conduction_band_eV": 1.9}], "capture_of_a_carrier": {"charge_before": 0, "captures": "electron", "zero_phonon_line_eV": 1.9, "relaxation_energy_eV": 0.12, "mean_phonon_energy_meV": null, "huang_rhys_factor": null, "classical_barrier_to_nonradiative_capture_eV": null, "emission_peak_if_radiative_eV": 1.78, "emission_width_at_300_K_eV": 0.19}}, "structure": {"cell": {"a": 5.999, "b": 9.57, "c": 5.849}, "sites": [["Si", "4a", 0, 0, 0.25], ["Se", "8j", 0.2146, 0.1244, 0]], "relaxed_in": "r²SCAN+rVV10", "starting_structure": "a measured one from the Crystallography Open Database"}, "ground_state": {"method": "r²SCAN+rVV10", "program": "our DFT code", "energy_above_hull_meV_per_atom": 15, "magnetic_order": "none"}, "notes_on_the_results": {"notes": ["VASP then relaxed the perfect cell and three of the defect's structures in HSE06, on the same lattice but without dispersion forces. The perfect cell's atoms moved by up to 0.02 Å, which gained 0.07 eV, and the defect's structures were given the same moves beforehand. The valence-band top is the perfect cell's highest level, moved by r²SCAN's step from its k-point to the true top. The gap of 2.70 eV is HSE06's by our DFT code on r²SCAN's structure, plus the 0.08 eV by which relaxing widened it at the cell's k-point.", "With r²SCAN+rVV10, VASP also relaxed the states that are stable or nearly so in a larger supercell, of 96 atoms whose images lie 15.1 Å apart, and corrected them likewise. That changed their energies by −0.01 eV at 0 and −0.06 eV at −1. HSE06 wasn't run in that cell, and its energies at those charges are given the same changes.", "As the Fermi level rises through the gap, the defect's charge goes from 0 to −1. (0/−1) lies 0.80 eV above the valence-band top and 1.90 eV below the conduction-band bottom. No positive state was found to be stable in the gap (though the crossing (+1/0) lies only 0.25 eV inside the valence band).", "Counting from the valence-band top, the study from r²SCAN+rVV10's energies, in HSE06's gap of 2.62 eV on r²SCAN's structure, has (0/−1) at 0.90 eV.", "At a charge of −1, it has 4 Se at 2.07 Å, where Si had 4 Se at 2.27 Å. At a charge of 0, with one unpaired electron and 80% of the atoms' spin on four Se, it has 4 Se at 2.05 Å, where Si had 4 Se at 2.27 Å.", "The defect's own relaxation in HSE06 gained 0.01 eV at +1, 0.00 eV at 0 and 0.00 eV at −1.", "At a charge of 0 the defect can capture an electron from the conduction-band bottom, which frees 1.90 eV. The atoms then move, by 1.2 amu^½ Å in mass-weighted distance, and give 0.12 eV to phonons, so the emission peaks at 1.78 eV. Of that relaxation, 0.07 eV is the correction for the cell's size, mostly for the ions' polarisation beyond it. The motion and its forces are only those within the cell. They relax too little within the cell for the phonons' energy to be told from noise, but by a classical estimate the band is 0.19 eV wide at half its height at 300 K. As it came, that energy is 43 meV, for a Huang–Rhys factor of 2.8, which is only for information. The two states' parabolas cross 6.5 eV up, which is the classical barrier to capture without light. Any error in HSE06's gap passes into these energies. With so little relaxation the barrier can't be told from noise either. In our one test, HSE06 put the emission of C in GaN 0.6 eV too low.", "HSE06 often makes so wide a gap too narrow, by a few tenths of an eV or, in the widest, by over 2 eV, so levels may lie further from one edge or both than is given, and one just inside the true gap may be missed.", "The remaining notes are on the crystal's structure and ground state.", "The crystal lies 15 meV per atom above another structure of this formula, one built by analogy with a form of SiS₂, in space group P2_1/c, whose strongest bonds, judged by their lengths, form layers."]}, "run_times": {"this_property": ["Our DFT code, r²SCAN single point, 2 runs (6 atoms): 4 s (72 k-points) and 8 s (245 k-points) on 4 vCPUs (Intel Xeon 6975P-C).", "Our DFT code, r²SCAN single point with band energies, 3 runs (6 atoms): from 4 s (5×5×5 k-mesh, bands at 4 k-points) to 15 s (72 k-points, bands at 78 k-points) on 4 vCPUs, summing to 25 s.", "Our DFT code, HSE06 single point with band energies (6 atoms, 4×4×4 k-mesh, bands at 2 k-points): 30 s on 16 vCPUs (Intel Xeon).", "Our DFT code, r²SCAN DFPT Γ-point phonons, permittivity and Born charges with their ground state (6 atoms, 5×5×5 k-mesh, further k-points of its own for the field's response): 60 s on 4 vCPUs (Intel Xeon Platinum 8488C).", "pydefect, finite-size charge corrections, 19 runs: 2 to 3 s each on 4 vCPUs, summing to 41 s.", "Its runs, timed or not, include those on the perfect crystal, and the semilocal search for the defect's structures."]}}